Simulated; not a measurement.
{"step": "(Cp)* → CHCHCHCHCH*", "abbreviations": {"Cp": "cyclopentadienyl, C5H5"}, "face": "Ru(0001)", "about": "Part of a network of reactions for the thermal atomic layer deposition of Ru on itself. The slab was cut from the crystal at rev-vdW-DF2's lattice (a = 2.711, c = 4.276 Å), and is 6.4 Å thick, with its lowest 50% of atoms held. In rev-vdW-DF2's tests of this slab with Cl, CO and an adatom, a finer k-mesh than the energies' moved an energy of adsorption by up to 0.01 eV (0.5%), a wider cell (where the site was the same) by 0.01 eV (0.6%), and more held layers by 0.07 eV (3.3%), where the percentages are of those energies' mean size.", "method": "Plane-wave PAW DFT in our DFT code. rev-vdW-DF2 made the structures and vibrations, from starts that learned potentials proposed, and r²SCAN+rVV10, optB88-vdW and RPBE are single points on those structures. optB88-vdW is close kin to rev-vdW-DF2, so their agreement shows little, and RPBE has no dispersion, so it binds large fragments too weakly. A star marks what is adsorbed. Each fragment is alone in its cell on a clean face, where a film that grows is crowded and rough. Energies are electronic, with no zero-point energy unless they say so. The slab is Ru64, with its lowest 32 atoms held, in a cell of 1.02 nm² by 22.5 Å, with a dipole correction. Its k-mesh is 2×2 shifted for structures and 3×3 shifted for energies, which are extrapolated from a Gaussian smearing of 0.2 eV. Each energy had a search for lower electronic states. rev-vdW-DF2's also tested for a magnet, and the other methods have spin only where it found one. Wavenumbers are with the slab held still, so by the reduced mass the stretch of a bond to one of its atoms is too low, by up to about half where that atom is much the lighter. Reactants and products are each at their lowest found, and apart, from runs that aren't among those timed here. Atoms count as bonded within 1.22 times the sum of their covalent radii plus 0.1 Å, and hollows of different stacking aren't told apart.", "search": "The learned potential PET-MAD began 18 scans and 40 guesses with the bonds half made, and refined the lowest, which it also tried at 24 other places. Another learned potential climbed from 32 copies of the lowest tops. DFT tried 2 of the lowest paths, and a lower one may exist. Moves between sites and conformers are taken to be faster than the step. One calculator jumped between all these structures, which is the likely cause of any warning on its trajectory's energy.", "known_errors": ["Against 15 barriers of small molecules on Ru, Rh, Ir and NiAl, derived from measurements (three are those of functionals that match molecular beams, one of them RPBE), the mean absolute error was 0.41 eV (46% of the mean size) in rev-vdW-DF2, 0.50 (55%) in r²SCAN+rVV10, 0.35 (39%) in optB88-vdW and 0.16 (18%) in RPBE. On average rev-vdW-DF2 put the 7 from the gas 0.56 eV (77%) too low, the 5 splittings on the surface 0.29 eV (31%) too low and the 3 recombinations 0.28 eV (22%) too high. In rev-vdW-DF2, 29 differences between them of over 0.2 eV (0.87 on average) were 58% off, and 86% had the right sign. So rev-vdW-DF2 missed our pass mark (0.2 eV and 25%, with differences under 50% off and 85% right in sign). RPBE met it. Trends between faces are barely tested. No measured case had a halogen, a precursor or a large ligand, or was on Mo or a silicide.", "A random 162 steps were searched again on PET-MAD alone, about three times as hard and from another seed. In rev-vdW-DF2 its top was over 0.1 eV lower (about 14% of a typical barrier) in 24, and that much higher in 11. Only 10 of the lower ones were converged saddles that lead to the products, and those were at most 0.5 eV lower.", "As a test of the program alone, VASP made r²SCAN+rVV10 single points on the same structures for 1099 steps of smaller fragments without spin. Its barriers differed from our DFT code's by a mean 0.004 eV (0.6% of their mean size), and by at most 0.03."], "outcome": "The top is a saddle that was converged on DFT's forces, with a negative curvature along its mode. DFT relaxations from its two sides gave the structures before and after it. Those could stop at 0.05 eV/Å, so either may be a shelf and no true minimum.", "top_above_the_reactants_eV": {"rev-vdW-DF2": 0.89, "r²SCAN+rVV10": 0.92, "optB88-vdW": 0.95, "RPBE": 0.96, "range": "0.07 eV, 8% of their mean size (0.06 eV without RPBE)"}, "reaction_energy_eV": {"rev-vdW-DF2": -0.11, "r²SCAN+rVV10": -0.25, "optB88-vdW": 0.02, "RPBE": 0.03, "range": "0.28 eV, 273% of their mean size (0.27 eV without RPBE)", "signs": "too near zero to tell"}, "rates": {"about": "By transition-state theory, at kT/h over the highest in free energy of the top and the two sides, with no tunnelling, diffusion or count of equivalent paths. Where two fragments meet, a constant is per site, and is to be multiplied by both coverages. The adsorbate's atoms vibrate harmonically on a rigid slab, with imaginary modes and those under 50 cm⁻¹ raised to that, which understates the entropy of what is loosely bound.", "°C": [200, 300, 400], "forward": {"rev-vdW-DF2_zero_point_change_to_the_top_eV": -0.08, "rev-vdW-DF2_prefactor_over_the_top_at_300_°C_per_s": "2.3e+12", "log10_rate_constant_per_s": {"rev-vdW-DF2": [3.7, 5.2, 6.3], "r²SCAN+rVV10": [3.3, 4.9, 6.1], "optB88-vdW": [3.0, 4.7, 5.9], "RPBE": [3.0, 4.6, 5.8], "range": [0.7, 0.6, 0.5], "range_without_RPBE": [0.7, 0.5, 0.4]}}, "backward": {"rev-vdW-DF2_zero_point_change_to_the_top_eV": 0.03, "rev-vdW-DF2_prefactor_over_the_top_at_300_°C_per_s": "1.7e+13", "log10_rate_constant_per_s": {"rev-vdW-DF2": [2.2, 4.2, 5.6], "r²SCAN+rVV10": [0.4, 2.7, 4.3], "optB88-vdW": [3.0, 4.8, 6.1], "RPBE": [3.0, 4.8, 6.1], "range": [2.6, 2.1, 1.8], "range_without_RPBE": [2.6, 2.1, 1.8]}}}, "in_rev-vdW-DF2": {"apart": {"(Cp)*": "C to 1 Ru (×5)", "CHCHCHCHCH*": "C to 3 Ru (×2); H to 1 Ru (×2); C to 1 Ru (×2)"}, "along_the_path": {"before": {"eV_against_the_top_on_the_structures_mesh": -0.91, "parting_C7–C9_Å": 1.44, "bonded": "C to 1 Ru (×5)"}, "top": {"eV_against_the_top_on_the_structures_mesh": 0.0, "parting_C7–C9_Å": 1.97, "bonded": "C to 1 Ru (×3); C to 2 Ru (×2)"}, "after": {"eV_against_the_top_on_the_structures_mesh": -0.85, "parting_C7–C9_Å": 2.81, "bonded": "C to 1 Ru (×3); C to 3 Ru; H to 1 Ru; C to 2 Ru"}}, "at_the_top": {"bonds_to_the_slab_Å": {"C1–Ru(s)": [2.26], "C3–Ru(s)": [2.22], "C5–Ru(s)": [2.2], "C7–Ru(s)": [2.09, 2.35], "C9–Ru(s)": [2.08, 2.37]}, "own_bonds_Å": {"C1–C3": 1.44, "C3–C5": 1.47, "C5–C7": 1.44, "C1–C9": 1.46}, "bader_charge_e": -0.58, "bader_charges_e": {"C1": -0.11, "C3": -0.11, "C5": -0.1, "C7": -0.27, "C9": -0.26}, "work_function_eV": {"clean": 5.3, "with_it": 4.43}, "d_band_centre_of_the_bonded_atoms_when_clean_eV": -1.46, "largest_move_of_a_slab_atom_Å": 0.09, "wavenumbers_cm-1": "476i 106 135 142 314 369 463 523 552 577 724 741 761 771 839 891 931 952 1031 1054 1130 1135 1278 1314 1333 2956 3001 3035 3039 3076", "structure_Å": "C1 0.00 0.00 2.09; H2 -0.44 -0.88 2.58; C3 1.42 0.23 2.17; H4 2.08 -0.50 2.64; C5 1.76 1.65 2.14; H6 2.53 2.02 2.83; C7 0.65 2.50 1.78; H8 0.49 3.43 2.35; C9 -0.82 1.18 1.82; H10 -1.58 1.50 2.55; Ru(s) 0.93 -0.20 0.05; Ru(s) 2.25 2.23 0.08; Ru(s) -0.49 2.22 0.05; Ru(s) -1.80 -0.08 0.07"}}, "run_times": ["a search for a fragment's poses with the learned potential PET-MAD (74 atoms): 178 s on 16 vCPUs (AMD EPYC).", "a search for a step's saddles with the learned potential PET-MAD (74 atoms): 250 s on 16 vCPUs (AMD EPYC).", "rev-vdW-DF2 search for a saddle and its ends in our DFT code, with the learned potential PET-MAD choosing the steps (74 atoms): 421 s on 16 vCPUs (AMD EPYC).", "rev-vdW-DF2 relaxation of a slab in our DFT code (64 atoms): 29 s on 16 vCPUs (AMD EPYC).", "rev-vdW-DF2 single point on a slab in our DFT code, with a search for lower electronic states, 3 runs (64 to 74 atoms): 16 to 310 s each on 16 vCPUs (AMD EPYC).", "r²SCAN+rVV10 single point on a slab in our DFT code, with a search for lower electronic states, 2 runs (64 to 74 atoms): 130 to 149 s each on 16 vCPUs (AMD EPYC).", "optB88-vdW single point on a slab in our DFT code, with a search for lower electronic states, 2 runs (64 to 74 atoms): 32 to 43 s each on 16 vCPUs (AMD EPYC).", "RPBE single point on a slab in our DFT code, with a search for lower electronic states, 2 runs (64 to 74 atoms): 24 to 52 s each on 16 vCPUs (AMD EPYC).", "searches for saddles and their ends with a learned potential, and not DFT (74 atoms): 11 s on one shared H100.", "rev-vdW-DF2 force constants of an adsorbate by finite differences in our DFT code, 2 runs (74 atoms): 332 to 432 s each on 16 vCPUs (AMD EPYC)."]}